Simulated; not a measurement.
{"material": "amorphous Si₅₉C₄₁ at 2.449 g/cm³", "family": "covalent amorphous films", "design": {"base": "Si", "second": "C", "second_percent": 41, "third": null, "third_percent": 0, "fourth": null, "fourth_percent": 0, "packing": 97}, "nominal_atomic_percent": {"C": 41.0, "Si": 59.0}, "method": "One cell of this glass, which learned potentials quenched from the melt and DFT then relaxed. One cell's values scatter about the glass's. Springs hindered gas molecules from forming while it was hot, and where there is Si they also hinder any O from bonding to C or H. The density is an input. So fast a quench leaves far more dangling bonds than a real film has, and the composition may really crystallise or unmix. VASP then calculated the cells in r²SCAN+rVV10 at one k-point, without spin. A cell counts as relaxed if no force is over 0.15 eV/Å. A learned potential proposes how the ions follow a strain or a field, and directions in which it slides are pinned. That can leave one cell's modulus a fifth too high. The moduli are Voigt's averages, an upper bound. Neighbours are counted within 0.4 Å of the sum of their covalent radii but not across four-membered rings, and their means are over the atoms other than hydrogen. The mean bond length averages each kind of bond's median, and leaves out bonds to hydrogen. The formation energy is from the elements' crystals and molecules, whose runs had their own cutoff and k-meshes, with no correction. The electrons' responses are plain r²SCAN's. The spectrum is of independent electrons on a finer mesh, with the empty bands raised by HSE06's shift. The index is at 633 nm, from ε∞ in a finite field, with that spectrum's dispersion. A defect's absorption can pull a cell's index below √ε∞.", "check_against_measurements": {"summary": "Against measurements on deposited films, at their measured densities, this method's mean error, and its root-mean-square error in a change, were: Young's modulus 15% high and 31% (9 cases, and 4 with no value); index 31% high and 76% (10 cases, and 7 with no value); dielectric constant κ 4% low and 23% (13 cases, and 1 with no value). Over amorphous materials of all sorts, they were 1% high and 2% for 50 bond lengths, and 1% high and 13% for 53 coordination numbers. The index did no better than predicting no change. No formation energy or thermal conductivity was compared.", "properties": {"Young's modulus": {"bar": "missed, with an error in a change of 31%, against a bar of 22% and 143% for predicting no change", "least_change_taken_as_resolved": "37%"}, "dielectric constant κ": {"bar": "missed, with an error in a change of 23%, against a bar of 15% and 40% for predicting no change", "least_change_taken_as_resolved": "27%"}, "mean bond length": {"bar": "missed, with an error in a change of 2.7% among films, against a bar of 2% and 22% for predicting no change", "least_change_taken_as_resolved": "4%"}, "mean coordination number": {"bar": "missed, with an error in a change of 13% (15% among films), against a bar of 10% and 69% for predicting no change", "least_change_taken_as_resolved": "17%"}}, "failed": {"refractive index": "an error in a change of 76%, against a bar of 3.5% and 18% for predicting no change"}}, "atoms_in_the_cell": {"C": 41, "Si": 59}, "density_g_per_cm3": 2.449, "youngs_modulus_gpa": 180.396, "mean_coordination": 3.84, "mean_bond_length_angstrom": 2.017, "formation_energy_ev_per_atom": 0.253, "pressure_gpa": -10.548, "bulk_modulus_gpa": 80.464, "shear_modulus_gpa": 80.081, "failures": [], "structure_from_the_learned_potential": {"cubic_cell_side_angstrom": 11.338, "positions_angstrom": {"C": [[7.223, 1.96, 7.591], [2.563, 9.029, 5.279], [9.481, 9.167, 2.108], [2.34, 7.256, 11.063], [3.722, 7.181, 2.528], [11.091, 10.217, 4.607], [0.666, 9.481, 7.693], [9.831, 0.535, 6.703], [6.398, 6.451, 9.124], [5.751, 4.551, 6.6], [7.205, 2.633, 2.308], [3.489, 7.85, 8.295], [6.524, 8.367, 2.646], [5.299, 0.271, 10.156], [5.326, 7.763, 5.593], [8.24, 9.146, 5.26], [8.044, 6.278, 6.238], [10.627, 6.534, 0.603], [9.094, 6.497, 3.37], [6.401, 5.374, 3.842], [2.4, 6.176, 6.059], [10.987, 7.445, 5.792], [7.889, 8.189, 11.033], [5.484, 2.505, 4.786], [10.93, 9.088, 10.46], [8.191, 4.989, 0.225], [9.122, 8.061, 8.174], [8.493, 10.999, 9.48], [5.012, 8.757, 11.073], [7.224, 10.985, 1.059], [10.059, 3.862, 2.676], [5.435, 6.074, 0.786], [3.483, 10.821, 7.726], [0.589, 6.585, 8.719], [5.428, 10.502, 5.201], [4.081, 3.4, 11.019], [10.34, 0.301, 0.591], [6.274, 9.408, 8.197], [7.067, 2.236, 10.68], [8.544, 3.292, 5.059], [9.187, 0.611, 3.487]], "Si": [[5.22, 0.749, 4.215], [5.12, 1.918, 11.141], [9.152, 7.816, 6.28], [10.954, 8.256, 8.748], [9.745, 8.225, 0.401], [5.667, 4.783, 8.482], [11.08, 0.742, 3.915], [11.145, 5.528, 10.176], [3.562, 4.276, 9.425], [5.243, 8.05, 9.118], [1.149, 6.112, 0.679], [7.248, 3.098, 9.056], [5.174, 10.943, 8.495], [1.525, 8.998, 10.9], [11.145, 9.113, 3.006], [1.748, 9.865, 1.757], [8.136, 6.376, 8.2], [6.12, 1.009, 1.912], [0.71, 9.091, 5.812], [6.955, 6.38, 10.988], [7.531, 3.341, 0.661], [5.667, 6.655, 2.584], [2.641, 3.1, 7.442], [6.9, 2.976, 6.053], [8.461, 0.729, 7.905], [8.993, 4.692, 9.743], [9.5, 5.422, 1.694], [10.222, 2.266, 5.74], [8.794, 2.524, 3.329], [3.131, 8.787, 3.392], [9.341, 10.73, 5.078], [8.313, 5.25, 4.599], [3.498, 7.633, 6.302], [2.58, 4.906, 4.772], [0.053, 11.278, 7.883], [5.856, 3.661, 3.211], [0.689, 6.161, 6.815], [7.957, 9.157, 9.193], [4.293, 3.607, 5.815], [5.305, 9.017, 3.978], [0.041, 4.57, 3.726], [6.21, 6.086, 5.623], [2.447, 6.54, 9.298], [10.34, 10.923, 10.214], [2.723, 5.561, 2.435], [0.582, 3.864, 6.204], [7.178, 0.375, 10.668], [4.139, 10.425, 11.146], [9.033, 11.007, 1.801], [4.036, 7.381, 0.618], [6.426, 9.23, 6.215], [4.468, 4.402, 1.181], [10.878, 6.896, 3.969], [2.441, 9.435, 8.558], [8.293, 8.268, 3.328], [3.536, 10.613, 5.776], [2.231, 0.837, 7.26], [6.652, 9.13, 0.833], [0.419, 0.423, 1.675]]}}, "structure_relaxed_by_dft": {"cubic_cell_side_angstrom": 11.338, "positions_angstrom": {"C": [[7.164, 1.911, 7.572], [2.557, 9.032, 5.263], [9.48, 9.169, 2.105], [2.324, 7.246, 11.047], [3.669, 7.137, 2.541], [11.09, 10.224, 4.602], [0.666, 9.488, 7.693], [9.833, 0.547, 6.705], [6.393, 6.438, 9.116], [5.77, 4.521, 6.597], [7.211, 2.63, 2.293], [3.481, 7.843, 8.28], [6.509, 8.347, 2.645], [5.273, 0.266, 10.164], [5.325, 7.735, 5.591], [8.247, 9.135, 5.257], [8.06, 6.268, 6.235], [10.607, 6.52, 0.557], [9.102, 6.497, 3.364], [6.417, 5.363, 3.841], [2.4, 6.178, 6.071], [10.977, 7.46, 5.784], [7.881, 8.18, 11.032], [5.477, 2.481, 4.761], [10.928, 9.082, 10.459], [8.183, 4.969, 0.198], [9.119, 8.063, 8.174], [8.491, 10.991, 9.476], [4.993, 8.727, 11.056], [7.214, 10.975, 1.065], [10.106, 3.869, 2.652], [5.406, 6.05, 0.781], [3.496, 10.829, 7.666], [0.574, 6.576, 8.701], [5.453, 10.458, 5.206], [4.047, 3.356, 11.048], [10.332, 0.295, 0.607], [6.268, 9.405, 8.194], [7.055, 2.222, 10.673], [8.576, 3.281, 5.051], [9.182, 0.611, 3.485]], "Si": [[5.048, 0.701, 4.18], [5.119, 1.898, 11.149], [9.156, 7.822, 6.279], [10.949, 8.251, 8.749], [9.737, 8.222, 0.394], [5.667, 4.773, 8.471], [11.079, 0.727, 3.913], [11.137, 5.51, 10.148], [3.558, 4.253, 9.44], [5.233, 8.034, 9.108], [1.13, 6.069, 0.619], [7.233, 3.066, 9.032], [5.133, 10.916, 8.507], [1.511, 8.995, 10.91], [11.148, 9.149, 2.986], [1.798, 9.899, 1.726], [8.141, 6.369, 8.196], [6.092, 0.991, 1.936], [0.711, 9.112, 5.813], [6.934, 6.366, 10.985], [7.529, 3.325, 0.649], [5.653, 6.63, 2.587], [2.658, 3.08, 7.444], [6.905, 2.936, 6.005], [8.432, 0.703, 7.885], [8.994, 4.66, 9.715], [9.498, 5.422, 1.668], [10.221, 2.266, 5.724], [8.806, 2.516, 3.304], [3.119, 8.766, 3.39], [9.333, 10.716, 5.073], [8.32, 5.242, 4.595], [3.497, 7.651, 6.286], [2.617, 4.884, 4.839], [0.069, 11.316, 7.902], [5.861, 3.648, 3.213], [0.667, 6.177, 6.799], [7.946, 9.149, 9.194], [4.32, 3.571, 5.807], [5.297, 8.997, 3.999], [0.174, 4.598, 3.595], [6.212, 6.065, 5.625], [2.44, 6.533, 9.276], [10.333, 10.92, 10.215], [2.656, 5.491, 2.406], [0.607, 3.858, 6.22], [7.171, 0.363, 10.671], [4.218, 10.414, 11.265], [9.009, 11.005, 1.81], [4.013, 7.357, 0.618], [6.435, 9.21, 6.209], [4.43, 4.363, 1.212], [10.901, 6.908, 3.955], [2.46, 9.456, 8.497], [8.289, 8.265, 3.332], [3.54, 10.668, 5.678], [2.181, 0.835, 7.152], [6.653, 9.116, 0.85], [0.431, 0.442, 1.667]]}}, "run_times": ["melt and quenches on learned NEPs in LAMMPS, and an anneal on PET-MAD-S 1.6, 6 runs (100 atoms): 4,509 to 6,367 s each on 4 vCPUs (AMD EPYC).", "r²SCAN+rVV10 relaxation in VASP, 6 runs (100 atoms): 355 to 939 s each on 16 vCPUs (AMD EPYC).", "r²SCAN response to a field in VASP, 3 runs (100 atoms): 661 to 1,560 s each on 16 vCPUs (AMD EPYC, Intel Xeon).", "r²SCAN+rVV10 force constants in VASP, 3 runs (100 atoms): 369 to 633 s each on 16 vCPUs (AMD EPYC, Intel Xeon).", "r²SCAN+rVV10 elastic constants in VASP, 6 runs (100 atoms): 544 to 1,054 s each on 16 vCPUs (AMD EPYC, Intel Xeon).", "HSE06 levels in VASP, 4 runs (100 atoms): 95 to 173 s each on 16 vCPUs (AMD EPYC, Intel Xeon).", "r²SCAN optical spectrum in VASP, 4 runs (100 atoms): 308 to 434 s each on 16 vCPUs (AMD EPYC, Intel Xeon).", "r²SCAN response to a field in VASP, with no result: 74 s on 16 vCPUs (AMD EPYC)."]}